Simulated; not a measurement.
{"formula": "FeF2", "space_group": "P4_2/mnm", "property": "relaxed structure and ground state", "method": {"name": "HSEsol", "program": "dft", "in_general": "The crystal is relaxed with density functional theory in a plane-wave PAW code, using HSEsol, a hybrid of PBEsol with a quarter of exact exchange at short range, with spin. DFT starts from a learned potential's guess (PET-MAD or PET-OMat) where that lies near the starting structure, and from the starting structure too where the guess goes far. A few collinear magnetic orders are tried wherever a moment survives, and the relaxation keeps the starting symmetry unless such an order lowers it. All this is at 0 K, for perfectly ordered crystals, without zero-point energy, spin–orbit coupling, a Hubbard U or long-range dispersion forces. Here r²SCAN relaxes each crystal first and searches its magnetic orders. HSEsol then relaxes it again on a coarser k-mesh, and its energy is corrected to the usual mesh by the change that r²SCAN shows between the two. In HSE06, where we tested it, that leaves an error of about 2 meV per atom in an insulator, and up to 20 in a metal. Where both functionals give a crystal no moments and a gap of over 0.15 eV, and r²SCAN shows that the coarser mesh displaces its structure, that is corrected in the same way.", "caveats": ["HSEsol keeps HSE06's screening length, which HSE06's authors chose partly by its agreement with 13 solids' measured band gaps, and this crystal may have been among them."]}, "values": {"volume_Å3_per_atom": 11.85, "density_g_per_cm3": 4.38, "formation_energy_eV_per_atom": -2.557, "band_gap_eV": 3.44, "least_direct_gap_eV": 3.68, "magnetic_order": "antiferromagnetic", "net_spin_moment_μB_per_formula_unit": 0.0, "largest_atomic_spin_moment_μB": 3.43}, "structure": {"cell": {"a": 4.66, "c": 3.274}, "sites": [["Fe", "2a", 0, 0, 0], ["F", "4f", 0.3003, 0.3003, 0]], "relaxed_in": "HSEsol", "starting_structure": "a measured one from the Crystallography Open Database", "before_relaxation": {"space_group": "P4_2/mnm", "cell": {"a": 4.695, "c": 3.31}, "sites": [["Fe", "2a", 0, 0, 0], ["F", "4f", 0.301, 0.301, 0]]}}, "measured": ["Measured at an unlisted temperature: a = 4.695 Å and c = 3.310 Å (Baur and Khan, Acta Crystallographica B, 1971; COD 9007536). The relaxed volume is 2.6% smaller. In the measured cell, the relaxed fractional coordinates put every atom within 0.01 Å of its measured place."], "notes_on_the_results": {"notes": ["Relaxed FeF₂: space group P4_2/mnm, 6 atoms in the primitive cell, 11.85 Å³ per atom, 4.38 g/cm³", "Neighbours: Fe has 6 F (2 at 1.98 and 4 at 2.10 Å) [FeF₆ octahedron, angles 78 to 102°]. F has 3 Fe (1 at 1.98 and 2 at 2.10 Å). The shortest Fe–Fe distance is 3.27 Å.", "Formation energy: −2.557 eV per atom, from ferromagnetic bcc Fe (space group Im-3m) and F₂ molecules.", "Magnetism: antiferromagnetic, with no net moment. Spins are parallel out to 3.27 Å, and opposed in all of the Fe–Fe pairs at 3.68 Å and in none at 4.66 Å. The spins form alternating (100) layers, 2.3 Å apart. The moments within atomic spheres, whose radii are about 0.4 of each atom's shortest bond and so grow with it, are Fe ±3.43 μB. r²SCAN searched the magnetic orders from nine collinear starts, and its best with opposed spins was then relaxed in HSEsol, as were parallel spins. In HSEsol it lies 24 meV per Fe below them. In r²SCAN itself, the best order with opposed spins lies 34 meV per Fe below parallel spins.", "r²SCAN had relaxed the crystal to 12.01 Å³ per atom.", "Band gap (HSEsol): 3.44 eV, indirect, from A to Γ. The least direct gap is 3.68 eV, at Γ. On this structure r²SCAN's gap is 1.22 eV, and direct, at A."]}, "run_times": {"this_calculation": ["r²SCAN single point, 20 runs: from 1 s (6 atoms, 72 k-points, light settings) to 72 s (24 atoms, 32 k-points, spin-polarised, light settings) on 4 vCPUs, summing to 4.3 min.", "r²SCAN relaxation (6 atoms, 175 k-points, spin-polarised, 6 steps): 20 s on 4 vCPUs (Intel Xeon).", "r²SCAN relaxation (6 atoms, 504 k-points, spin-polarised, 6 steps): 23 s on 16 vCPUs (Intel Xeon).", "HSEsol single point, 4 runs (6 atoms, 64 k-points, spin-polarised): 10 to 44 s each on 16 vCPUs, summing to 79 s.", "PBEsol+U single point, 4 runs (6 atoms, 54 k-points, spin-polarised): 2 to 4 s each on 4 vCPUs, summing to 11 s.", "PBEsol+U search for the lowest filling of the orbitals, 2 runs (6 atoms, 54 k-points, spin-polarised, light settings): 5 to 7 s each on 4 vCPUs (AMD EPYC).", "HSEsol relaxation, 2 runs (6 atoms, 64 k-points, spin-polarised, 5 steps): 44 to 60 s each on 16 vCPUs (AMD EPYC).", "r²SCAN single point with band energies, 2 runs (6 atoms, 504 k-points, spin-polarised): 17 s (bands at 45 k-points) and 22 s (bands at 143 k-points) on 4 vCPUs (AMD EPYC).", "HSEsol single point with band energies (6 atoms, 175 k-points, bands at 4 k-points, spin-polarised): 39 s on 16 vCPUs (AMD EPYC).", "Together these used 88 vCPU-minutes."]}}